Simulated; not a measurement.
{"formula": "Ca2ScTaO6", "space_group": "P2_1/m", "property": "orbital make-up of the electronic states", "method": {"name": "r²SCAN, with Löwdin's projections of the states", "program": "our DFT code", "known_error": "In our tests on 61 crystals, our DFT code and VASP agreed within 0.05 eV on a centre and 1 point on a share nine times in ten, but another choice of orbitals often changes a share by 10 to 60% of itself, and typically moves a centre by 0.1 eV, or by 0.3 for an early metal's d and 0.7 for a metal's p."}, "notes": ["Our DFT code projects the states on free atoms' orbitals, made orthogonal by Löwdin's method, and our own script averages over energy, so counts and shares are approximate.", "A shell's centre is the mean energy of the middle 80% of its filled states, over all its element's atoms, and its marks are the means around their 10% and 90% points. Its count includes its share of the bonds, so a formally empty shell has one too.", "What a shell has below the lowest energy that is counted, as in the 2s bands of N, O and F, is left out, so its count can be short.", "Energies are from the valence-band top, and states are counted down to −12 eV. A shell may have gaps between its marks, so its centre is a mean and needn't be a level. Weight in a distant band can pull a mark far out, and the centre too.", "The shares of the highest filled and the lowest empty state are means over any states that are degenerate with them. Those within 0.3 eV can differ, since a flatter band nearby can outweigh that state.", "The rest of the states lies in shells that aren't named, such as most elements' outer s, or in no orbital, as between the atoms. Most metals' empty p shells aren't projected on, so their neighbours' counts and shares take in part of that weight.", "The empty d shell of Ca is projected on for the shares, and not for the counts.", "The d shells of Ca and Sc are wide enough to take in part of the neighbours' states, so their weight in the filled states can be too high.", "These states are calculated without spin–orbit coupling, which would split Ta 5d.", "The remaining notes are on the crystal's structure and ground state.", "In a wide-gap oxide of Ti, V, Nb, Ta, Mo or W, the gap in r²SCAN is typically 0 to 15% below the measured edge of absorption, by our tests."], "caution": "The crystal's structure or ground state is in some doubt; see the notes after the results.", "structure": {"cell": {"a": 5.5, "b": 7.823, "c": 5.678, "beta": 90.21}, "sites": [["Ca", "2e", 0.0137, 0.25, 0.4396], ["Ca", "2e", 0.4945, 0.25, 0.9561], ["Sc", "2a", 0, 0, 0], ["Ta", "2d", 0.5, 0, 0.5], ["O", "2e", 0.5955, 0.25, 0.5306], ["O", "2e", 0.9008, 0.25, 0.0382], ["O", "4f", 0.2103, 0.0503, 0.6904], ["O", "4f", 0.3115, 0.0505, 0.2121]], "relaxed_in": "r²SCAN", "starting_structure": "a calculated one from the Open Quantum Materials Database"}, "values": {"filled_shells": {"Sc 3d": {"electrons_per_atom": 1.2, "centre_eV": -2.25, "lower_mark_eV": -4.0, "upper_mark_eV": -0.9}, "Ta 5d": {"electrons_per_atom": 2.4, "centre_eV": -3.75, "lower_mark_eV": -4.7, "upper_mark_eV": -2.1}, "O 2p": {"electrons_per_atom": 5.1, "centre_eV": -2.01, "lower_mark_eV": -4.1, "upper_mark_eV": -0.5}}, "shares_within_0.3_eV_of_the_valence_band_top_percent": {"O 2p": 94, "Ca 3d": 2, "Sc 3d": 1, "Ta 5d": 1, "the rest": 2}, "shares_within_0.3_eV_of_the_conduction_band_bottom_percent": {"Ta 5d": 65, "Sc 3d": 15, "O 2p": 14, "Ca 3d": 4, "the rest": 2}, "shares_of_the_highest_filled_state_percent": {"O 2p": 97, "Ca 3d": 1, "the rest": 3}, "shares_of_the_lowest_empty_state_percent": {"Ta 5d": 61, "Sc 3d": 21, "O 2p": 12, "Ca 3d": 5, "the rest": 1}}, "ground_state": {"method": "r²SCAN", "program": "our DFT code", "energy_above_hull_meV_per_atom": 23, "magnetic_order": "none"}, "notes_on_the_results": {"notes": ["The remaining notes are on the crystal's structure and ground state.", "The crystal lies 23 meV per atom above another structure of this formula, one from the Materials Project in space group P2_1/c."]}, "run_times": {"this_property": ["Our DFT code, r²SCAN single point with density of states, 2 runs (20 atoms, 100 k-points, 700-point k-mesh for the density of states): 33 to 34 s each on 16 vCPUs (AMD EPYC).", "Of these, the runs added for the analysis of the shells (methods run: r²SCAN) used 8.8 vCPU-minutes.", "Of these, the runs added for the analysis of the band edges (methods run: r²SCAN) used 9.1 vCPU-minutes.", "A calculation may also rest on runs that weren't added for it."]}}